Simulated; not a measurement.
{"series": "Atoms on a site of Pt, beside a vacancy on a site of Se, in monolayer PtSe₂", "what_changes": "what is put in", "about": "These values are gathered from the members' own records, and the series may have further members that aren't given here. A pair of members is compared in the methods that have both. The methods disagree on it if two put it in opposite orders, each by more than any stated margin, and it's otherwise too close to tell if one is within that margin. Signs are counted likewise. A percentage is null where the mean size is within the margin. Agreement between methods doesn't show that they're right.", "quantities": [{"quantity": "the neutral defect's formation energy, with every element from its own phase, in eV", "methods_and_checks": ["Plane-wave DFT, of single defects or pairs in free-standing monolayers, in cells of 72 to 252 sites at Γ, with no spin–orbit coupling. Each charge's lowest shape and spin was searched for, and charged cells are corrected to a lone defect. HSE06, r²SCAN+rVV10 and rev-vdW-DF2 are relaxed on their own lattices. The screened hybrid, whose exact exchange follows the sheet's screening, is a single point on HSE06's structure. X_Y is X on a site of Y, v a vacancy, ad an adatom and i an interstitial. The levels missed their lab check, by about 15% of the gap against 12 that were measured on substrates, and ordered those no better than chance. HSE06's type of doping was right in 24 of 26 cases. No formation energy was checked against a measurement."], "members": [{"member": "v_Pt–v_Se", "note": "Its reservoir is a metal that HSE06 suits poorly. The defect overlaps its images, so this value depends on the cell's size. In r²SCAN+rVV10 it moves by +0.18 eV from Γ to the zone's boundary.", "HSE06": 4.73, "r²SCAN+rVV10": 4.56, "rev-vdW-DF2": 4.01}, {"member": "Ti_Pt–v_Se", "note": "Its reservoir is a metal that HSE06 suits poorly. The defect overlaps its images, so this value depends on the cell's size. In r²SCAN+rVV10 it moves by +0.16 eV from Γ to the zone's boundary.", "HSE06": -0.22, "r²SCAN+rVV10": -0.42, "rev-vdW-DF2": -0.37}, {"member": "V_Pt–v_Se", "note": "Its reservoir is a metal that HSE06 suits poorly. The defect overlaps its images, so this value depends on the cell's size. In r²SCAN+rVV10 it moves by +0.18 eV from Γ to the zone's boundary.", "HSE06": 0.81, "r²SCAN+rVV10": 0.96, "rev-vdW-DF2": 1.11}, {"member": "Fe_Pt–v_Se", "note": "Its reservoir is a metal that HSE06 suits poorly. At the charge 0, r²SCAN+rVV10 has another shape or spin than HSE06, and rev-vdW-DF2 starts from that.", "HSE06": 2.32, "r²SCAN+rVV10": 2.55, "rev-vdW-DF2": 2.41}, {"member": "Co_Pt–v_Se", "note": "Its reservoir is a metal that HSE06 suits poorly.", "HSE06": 2.44, "r²SCAN+rVV10": 2.63, "rev-vdW-DF2": 2.33}, {"member": "Ni_Pt–v_Se", "note": "Its reservoir is a metal that HSE06 suits poorly.", "HSE06": 2.4, "r²SCAN+rVV10": 2.32, "rev-vdW-DF2": 2.09}, {"member": "Cu_Pt–v_Se", "note": "Its reservoir is a metal that HSE06 suits poorly.", "HSE06": 3.5, "r²SCAN+rVV10": 3.13, "rev-vdW-DF2": 2.83}, {"member": "Nb_Pt–v_Se", "note": "Its reservoir is a metal that HSE06 suits poorly. The defect overlaps its images, so this value depends on the cell's size. In r²SCAN+rVV10 it moves by +0.20 eV from Γ to the zone's boundary.", "HSE06": 1.14, "r²SCAN+rVV10": 1.06, "rev-vdW-DF2": 1.09}, {"member": "Mo_Pt–v_Se", "note": "Its reservoir is a metal that HSE06 suits poorly. The defect overlaps its images, so this value depends on the cell's size. In r²SCAN+rVV10 it moves by +0.18 eV from Γ to the zone's boundary.", "HSE06": 2.69, "r²SCAN+rVV10": 2.56, "rev-vdW-DF2": 2.55}, {"member": "Ru_Pt–v_Se", "note": "Its reservoir is a metal that HSE06 suits poorly. The defect overlaps its images, so this value depends on the cell's size. In r²SCAN+rVV10 it moves by +0.15 eV from Γ to the zone's boundary. At the charge 0, r²SCAN+rVV10 has another shape or spin than HSE06, and rev-vdW-DF2 starts from that.", "HSE06": 2.87, "r²SCAN+rVV10": 3.08, "rev-vdW-DF2": 2.92}, {"member": "Rh_Pt–v_Se", "note": "Its reservoir is a metal that HSE06 suits poorly. The defect overlaps its images, so this value depends on the cell's size. In r²SCAN+rVV10 it moves by +0.13 eV from Γ to the zone's boundary.", "HSE06": 1.9, "r²SCAN+rVV10": 2.16, "rev-vdW-DF2": 2.02}, {"member": "Pd_Pt–v_Se", "note": "Its reservoir is a metal that HSE06 suits poorly.", "HSE06": 2.39, "r²SCAN+rVV10": 2.26, "rev-vdW-DF2": 1.98}, {"member": "Ag_Pt–v_Se", "note": "Its reservoir is a metal that HSE06 suits poorly.", "HSE06": 3.98, "r²SCAN+rVV10": 3.55, "rev-vdW-DF2": 3.17}, {"member": "Ta_Pt–v_Se", "note": "Its reservoir is a metal that HSE06 suits poorly. The defect overlaps its images, so this value depends on the cell's size. In r²SCAN+rVV10 it moves by +0.23 eV from Γ to the zone's boundary.", "HSE06": 1.44, "r²SCAN+rVV10": 1.29, "rev-vdW-DF2": 1.2}, {"member": "W_Pt–v_Se", "note": "Its reservoir is a metal that HSE06 suits poorly. The defect overlaps its images, so this value depends on the cell's size. In r²SCAN+rVV10 it moves by +0.20 eV from Γ to the zone's boundary.", "HSE06": 3.41, "r²SCAN+rVV10": 3.2, "rev-vdW-DF2": 3.01}, {"member": "Re_Pt–v_Se", "note": "Its reservoir is a metal that HSE06 suits poorly. The defect overlaps its images, so this value depends on the cell's size. In r²SCAN+rVV10 it moves by +0.16 eV from Γ to the zone's boundary.", "HSE06": 3.54, "r²SCAN+rVV10": 3.53, "rev-vdW-DF2": 3.62}, {"member": "Os_Pt–v_Se", "note": "Its reservoir is a metal that HSE06 suits poorly. The defect overlaps its images, so this value depends on the cell's size. In r²SCAN+rVV10 it moves by +0.20 eV from Γ to the zone's boundary. At the charge 0, r²SCAN+rVV10 has another shape or spin than HSE06, and rev-vdW-DF2 starts from that.", "HSE06": 3.91, "r²SCAN+rVV10": 3.9, "rev-vdW-DF2": 3.71}, {"member": "Ir_Pt–v_Se", "note": "Its reservoir is a metal that HSE06 suits poorly. The defect overlaps its images, so this value depends on the cell's size. In r²SCAN+rVV10 it moves by +0.14 eV from Γ to the zone's boundary.", "HSE06": 2.51, "r²SCAN+rVV10": 2.68, "rev-vdW-DF2": 2.5}, {"member": "Au_Pt–v_Se", "note": "Its reservoir is a metal that HSE06 suits poorly. The defect overlaps its images, so this value depends on the cell's size. In r²SCAN+rVV10 it moves by +0.12 eV from Γ to the zone's boundary.", "HSE06": 3.43, "r²SCAN+rVV10": 3.14, "rev-vdW-DF2": 2.78}], "agreement": {"margin": 0.1, "all methods": {"on_each_member's_sign": {"agree": 19, "disagree": 0}, "on_each_pair's_order": {"agree": 146, "disagree": 3, "too_close_to_tell": 22}}, "r²SCAN+rVV10 against HSE06": {"on_each_member's_sign": {"agree": 19, "disagree": 0}, "on_each_pair's_order": {"agree": 151, "disagree": 1, "too_close_to_tell": 19}, "mean_difference": -0.0553, "mean_absolute_difference_as_percent_of_the_mean_size": 7.0, "mean_absolute_difference_in_changes_between_members_as_percent_of_their_mean_size": 17.5}, "rev-vdW-DF2 against HSE06": {"on_each_member's_sign": {"agree": 19, "disagree": 0}, "on_each_pair's_order": {"agree": 148, "disagree": 2, "too_close_to_tell": 21}, "mean_difference": -0.223, "mean_absolute_difference_as_percent_of_the_mean_size": 11.1, "mean_absolute_difference_in_changes_between_members_as_percent_of_their_mean_size": 26.5}}}, {"quantity": "the (+1/0) level, in eV above the middle of each method's own gap", "methods_and_checks": ["Plane-wave DFT, of single defects or pairs in free-standing monolayers, in cells of 72 to 252 sites at Γ, with no spin–orbit coupling. Each charge's lowest shape and spin was searched for, and charged cells are corrected to a lone defect. HSE06, r²SCAN+rVV10 and rev-vdW-DF2 are relaxed on their own lattices. The screened hybrid, whose exact exchange follows the sheet's screening, is a single point on HSE06's structure. X_Y is X on a site of Y, v a vacancy, ad an adatom and i an interstitial. The levels missed their lab check, by about 15% of the gap against 12 that were measured on substrates, and ordered those no better than chance. HSE06's type of doping was right in 24 of 26 cases. No formation energy was checked against a measurement."], "members": [{"member": "v_Pt–v_Se", "note": "HSE06's gap is 1.98 eV.", "HSE06": -0.66, "screened hybrid": -0.6, "r²SCAN+rVV10": -0.56, "rev-vdW-DF2": -0.52}, {"member": "Ti_Pt–v_Se", "note": "HSE06's gap is 1.98 eV.", "HSE06": -0.46, "screened hybrid": -0.4, "r²SCAN+rVV10": -0.41, "rev-vdW-DF2": -0.39}, {"member": "V_Pt–v_Se", "note": "HSE06's gap is 1.98 eV.", "HSE06": -0.49, "screened hybrid": -0.24, "r²SCAN+rVV10": -0.41, "rev-vdW-DF2": -0.4}, {"member": "Fe_Pt–v_Se", "note": "HSE06's gap is 1.98 eV. At the charge +1, r²SCAN+rVV10 has another shape or spin than HSE06, and rev-vdW-DF2 starts from that. At the charge 0, r²SCAN+rVV10 has another shape or spin than HSE06, and rev-vdW-DF2 starts from that.", "HSE06": -0.66, "screened hybrid": -0.63, "r²SCAN+rVV10": -0.41, "rev-vdW-DF2": -0.46}, {"member": "Co_Pt–v_Se", "note": "HSE06's gap is 1.98 eV.", "HSE06": -0.73, "screened hybrid": -0.71, "r²SCAN+rVV10": -0.73, "rev-vdW-DF2": -0.76}, {"member": "Ni_Pt–v_Se", "note": "HSE06's gap is 1.98 eV.", "HSE06": -0.71, "screened hybrid": -0.7, "r²SCAN+rVV10": -0.72, "rev-vdW-DF2": -0.66}, {"member": "Cu_Pt–v_Se", "note": "HSE06's gap is 1.98 eV.", "HSE06": -0.63, "screened hybrid": -0.58, "r²SCAN+rVV10": -0.57, "rev-vdW-DF2": -0.5}, {"member": "Nb_Pt–v_Se", "note": "HSE06's gap is 1.98 eV.", "HSE06": -0.3, "screened hybrid": -0.19, "r²SCAN+rVV10": -0.15, "rev-vdW-DF2": -0.04}, {"member": "Mo_Pt–v_Se", "note": "HSE06's gap is 1.98 eV.", "HSE06": -0.35, "screened hybrid": -0.26, "r²SCAN+rVV10": -0.21, "rev-vdW-DF2": -0.09}, {"member": "Ru_Pt–v_Se", "note": "HSE06's gap is 1.98 eV. At the charge 0, r²SCAN+rVV10 has another shape or spin than HSE06, and rev-vdW-DF2 starts from that.", "HSE06": -0.71, "screened hybrid": -0.56, "r²SCAN+rVV10": -0.56, "rev-vdW-DF2": -0.61}, {"member": "Rh_Pt–v_Se", "note": "HSE06's gap is 1.98 eV.", "HSE06": -0.72, "screened hybrid": -0.72, "r²SCAN+rVV10": -0.76, "rev-vdW-DF2": -0.66}, {"member": "Pd_Pt–v_Se", "note": "HSE06's gap is 1.98 eV.", "HSE06": -0.68, "screened hybrid": -0.67, "r²SCAN+rVV10": -0.74, "rev-vdW-DF2": -0.69}, {"member": "Ag_Pt–v_Se", "note": "HSE06's gap is 1.98 eV.", "HSE06": -0.58, "screened hybrid": -0.53, "r²SCAN+rVV10": -0.53, "rev-vdW-DF2": -0.46}, {"member": "Ta_Pt–v_Se", "note": "HSE06's gap is 1.98 eV.", "HSE06": 0.04, "screened hybrid": 0.1, "r²SCAN+rVV10": 0.05, "rev-vdW-DF2": 0.06}, {"member": "W_Pt–v_Se", "note": "HSE06's gap is 1.98 eV.", "HSE06": -0.08, "screened hybrid": -0.07, "r²SCAN+rVV10": -0.08, "rev-vdW-DF2": -0.03}, {"member": "Re_Pt–v_Se", "note": "HSE06's gap is 1.98 eV. At the charge +1, r²SCAN+rVV10 has another shape or spin than HSE06, and rev-vdW-DF2 starts from that.", "HSE06": -0.53, "screened hybrid": -0.49, "r²SCAN+rVV10": -0.53, "rev-vdW-DF2": -0.1}, {"member": "Os_Pt–v_Se", "note": "HSE06's gap is 1.98 eV. At the charge 0, r²SCAN+rVV10 has another shape or spin than HSE06, and rev-vdW-DF2 starts from that.", "HSE06": -0.57, "screened hybrid": -0.49, "r²SCAN+rVV10": -0.54, "rev-vdW-DF2": -0.52}, {"member": "Ir_Pt–v_Se", "note": "HSE06's gap is 1.98 eV.", "HSE06": -0.75, "screened hybrid": -0.74, "r²SCAN+rVV10": -0.77, "rev-vdW-DF2": -0.66}, {"member": "Au_Pt–v_Se", "note": "HSE06's gap is 1.98 eV.", "HSE06": -0.53, "screened hybrid": -0.47, "r²SCAN+rVV10": -0.48, "rev-vdW-DF2": -0.42}], "agreement": {"margin": 0.1, "all methods": {"on_each_member's_sign": {"agree": 14, "disagree": 0, "too_close_to_tell": 5}, "on_each_pair's_order": {"agree": 91, "disagree": 4, "too_close_to_tell": 76}}, "screened hybrid against HSE06": {"on_each_member's_sign": {"agree": 17, "disagree": 0, "too_close_to_tell": 2}, "on_each_pair's_order": {"agree": 106, "disagree": 0, "too_close_to_tell": 65}, "mean_difference": 0.0605, "mean_absolute_difference_as_percent_of_the_mean_size": 11.3, "mean_absolute_difference_in_changes_between_members_as_percent_of_their_mean_size": 25.8}, "r²SCAN+rVV10 against HSE06": {"on_each_member's_sign": {"agree": 17, "disagree": 0, "too_close_to_tell": 2}, "on_each_pair's_order": {"agree": 102, "disagree": 1, "too_close_to_tell": 68}, "mean_difference": 0.0521, "mean_absolute_difference_as_percent_of_the_mean_size": 12.3, "mean_absolute_difference_in_changes_between_members_as_percent_of_their_mean_size": 37.3}, "rev-vdW-DF2 against HSE06": {"on_each_member's_sign": {"agree": 14, "disagree": 0, "too_close_to_tell": 5}, "on_each_pair's_order": {"agree": 99, "disagree": 0, "too_close_to_tell": 72}, "mean_difference": 0.115, "mean_absolute_difference_as_percent_of_the_mean_size": 22.3, "mean_absolute_difference_in_changes_between_members_as_percent_of_their_mean_size": 49.3}}}, {"quantity": "the (0/-1) level, in eV above the middle of each method's own gap", "methods_and_checks": ["Plane-wave DFT, of single defects or pairs in free-standing monolayers, in cells of 72 to 252 sites at Γ, with no spin–orbit coupling. Each charge's lowest shape and spin was searched for, and charged cells are corrected to a lone defect. HSE06, r²SCAN+rVV10 and rev-vdW-DF2 are relaxed on their own lattices. The screened hybrid, whose exact exchange follows the sheet's screening, is a single point on HSE06's structure. X_Y is X on a site of Y, v a vacancy, ad an adatom and i an interstitial. The levels missed their lab check, by about 15% of the gap against 12 that were measured on substrates, and ordered those no better than chance. HSE06's type of doping was right in 24 of 26 cases. No formation energy was checked against a measurement."], "members": [{"member": "v_Pt–v_Se", "note": "HSE06's gap is 1.98 eV.", "HSE06": 0.55, "screened hybrid": 0.55, "r²SCAN+rVV10": 0.51, "rev-vdW-DF2": 0.57}, {"member": "Ti_Pt–v_Se", "note": "HSE06's gap is 1.98 eV.", "HSE06": 0.77, "screened hybrid": 0.84, "r²SCAN+rVV10": 0.78, "rev-vdW-DF2": 0.8}, {"member": "V_Pt–v_Se", "note": "HSE06's gap is 1.98 eV.", "HSE06": 0.2, "screened hybrid": 0.27, "r²SCAN+rVV10": 0.53, "rev-vdW-DF2": 0.77}, {"member": "Fe_Pt–v_Se", "note": "HSE06's gap is 1.98 eV. At the charge 0, r²SCAN+rVV10 has another shape or spin than HSE06, and rev-vdW-DF2 starts from that.", "HSE06": 0.27, "screened hybrid": 0.34, "r²SCAN+rVV10": 0.36, "rev-vdW-DF2": 0.75}, {"member": "Co_Pt–v_Se", "note": "HSE06's gap is 1.98 eV. At the charge -1, r²SCAN+rVV10 has another shape or spin than HSE06, and rev-vdW-DF2 starts from that.", "HSE06": 0.24, "screened hybrid": 0.32, "r²SCAN+rVV10": 0.2, "rev-vdW-DF2": 0.21}, {"member": "Ni_Pt–v_Se", "note": "HSE06's gap is 1.98 eV.", "HSE06": 0.24, "screened hybrid": 0.32, "r²SCAN+rVV10": 0.38, "rev-vdW-DF2": 0.51}, {"member": "Cu_Pt–v_Se", "note": "HSE06's gap is 1.98 eV.", "HSE06": 0.17, "screened hybrid": 0.24, "r²SCAN+rVV10": 0.3, "rev-vdW-DF2": 0.37}, {"member": "Nb_Pt–v_Se", "note": "HSE06's gap is 1.98 eV.", "HSE06": 0.78, "screened hybrid": 0.84, "r²SCAN+rVV10": 0.77, "rev-vdW-DF2": 0.78}, {"member": "Mo_Pt–v_Se", "note": "HSE06's gap is 1.98 eV.", "HSE06": 0.25, "screened hybrid": 0.35, "r²SCAN+rVV10": 0.36, "rev-vdW-DF2": 0.68}, {"member": "Ru_Pt–v_Se", "note": "HSE06's gap is 1.98 eV. At the charge 0, r²SCAN+rVV10 has another shape or spin than HSE06, and rev-vdW-DF2 starts from that.", "HSE06": 0.2, "screened hybrid": 0.24, "r²SCAN+rVV10": 0.2, "rev-vdW-DF2": 0.28}, {"member": "Rh_Pt–v_Se", "note": "HSE06's gap is 1.98 eV.", "HSE06": 0.2, "screened hybrid": 0.23, "r²SCAN+rVV10": 0.18, "rev-vdW-DF2": 0.2}, {"member": "Pd_Pt–v_Se", "note": "HSE06's gap is 1.98 eV.", "HSE06": 0.4, "screened hybrid": 0.49, "r²SCAN+rVV10": 0.57, "rev-vdW-DF2": 0.64}, {"member": "Ag_Pt–v_Se", "note": "HSE06's gap is 1.98 eV.", "HSE06": 0.2, "screened hybrid": 0.26, "r²SCAN+rVV10": 0.32, "rev-vdW-DF2": 0.39}, {"member": "Ta_Pt–v_Se", "note": "HSE06's gap is 1.98 eV.", "HSE06": 0.77, "screened hybrid": 0.83, "r²SCAN+rVV10": 0.79, "rev-vdW-DF2": 0.79}, {"member": "W_Pt–v_Se", "note": "HSE06's gap is 1.98 eV.", "HSE06": 0.61, "screened hybrid": 0.72, "r²SCAN+rVV10": 0.72, "rev-vdW-DF2": 0.9}, {"member": "Re_Pt–v_Se", "note": "HSE06's gap is 1.98 eV.", "HSE06": 0.57, "screened hybrid": 0.63, "r²SCAN+rVV10": 0.6, "rev-vdW-DF2": 0.55}, {"member": "Os_Pt–v_Se", "note": "HSE06's gap is 1.98 eV. At the charge 0, r²SCAN+rVV10 has another shape or spin than HSE06, and rev-vdW-DF2 starts from that.", "HSE06": 0.21, "screened hybrid": 0.25, "r²SCAN+rVV10": 0.24, "rev-vdW-DF2": 0.24}, {"member": "Ir_Pt–v_Se", "note": "HSE06's gap is 1.98 eV.", "HSE06": 0.19, "screened hybrid": 0.21, "r²SCAN+rVV10": 0.16, "rev-vdW-DF2": 0.19}, {"member": "Au_Pt–v_Se", "note": "HSE06's gap is 1.98 eV.", "HSE06": 0.21, "screened hybrid": 0.29, "r²SCAN+rVV10": 0.36, "rev-vdW-DF2": 0.42}], "agreement": {"margin": 0.1, "all methods": {"on_each_member's_sign": {"agree": 19, "disagree": 0}, "on_each_pair's_order": {"agree": 76, "disagree": 10, "too_close_to_tell": 85}}, "screened hybrid against HSE06": {"on_each_member's_sign": {"agree": 19, "disagree": 0}, "on_each_pair's_order": {"agree": 98, "disagree": 0, "too_close_to_tell": 73}, "mean_difference": 0.0626, "mean_absolute_difference_as_percent_of_the_mean_size": 16.9, "mean_absolute_difference_in_changes_between_members_as_percent_of_their_mean_size": 12.8}, "r²SCAN+rVV10 against HSE06": {"on_each_member's_sign": {"agree": 19, "disagree": 0}, "on_each_pair's_order": {"agree": 91, "disagree": 0, "too_close_to_tell": 80}, "mean_difference": 0.0684, "mean_absolute_difference_as_percent_of_the_mean_size": 22.5, "mean_absolute_difference_in_changes_between_members_as_percent_of_their_mean_size": 43.6}, "rev-vdW-DF2 against HSE06": {"on_each_member's_sign": {"agree": 19, "disagree": 0}, "on_each_pair's_order": {"agree": 76, "disagree": 10, "too_close_to_tell": 85}, "mean_difference": 0.158, "mean_absolute_difference_as_percent_of_the_mean_size": 44.2, "mean_absolute_difference_in_changes_between_members_as_percent_of_their_mean_size": 85.0}}}]}